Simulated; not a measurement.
{"formula": "KSr2PuCl8", "space_group": "P2/m", "property": "magnetic ground state among collinear orders", "method": {"name": "r²SCAN+rVV10", "program": "dft", "known_error": "On compounds of Ce, Yb and the actinides in our tests, it told rightly whether a magnet has a net moment or is an antiferromagnet in 29 of 41, and gave moments to 30 of 43 that have no magnetic order."}, "notes": ["The moments are spins alone, and a site's is that within a sphere whose radius is about 0.4 of its atom's shortest bond.", "The values with spin–orbit coupling rest on a further run, with no atom moved and the spins started along c. All the others leave it out. A small change in an actinide's spin doesn't show that the coupling matters little.", "A partly filled 5f shell has several states in r²SCAN, and a calculation can end in one that is up to 0.1 eV per atom above the lowest, with another gap and another ranking of the magnetic orders.", "The moments on plutonium are the spins alone, without the orbital moment, which opposes the spin and is usually as large or larger. The real moments on plutonium, and their order, may be quite different, or they may vanish. With five 5f electrons plutonium's real moment is about 1 μB at most, and with six it is zero, so a larger spin here doesn't mean a larger real moment.", "r²SCAN puts the filled 5f levels of plutonium too high and the empty ones too low, so the real gap may be much wider than r²SCAN's, as it was by 1.5 to 2 eV in our tests of three dioxides.", "With spin–orbit coupling a gap in r²SCAN+rVV10 is usually too narrow, so it needn't be nearer the real one than the gap without."], "caution": "Some of these results are doubtful; see the notes after them.", "values": {"magnetic_order": "ferromagnetic", "kind_of_order_is_decided_in_this_method": false, "net_moment_μB_per_formula_unit": 5.0, "magnetisation_T": 0.15, "site_moments_μB": {"Pu": 4.71}, "with_spin_orbit": {"sizes_of_spin_moments_μB": {"Pu": 4.56}, "net_spin_moment_μB_per_formula_unit": 4.86}, "without_it_on_the_same_k_points": {"sizes_of_spin_moments_μB": {"Pu": 4.71}, "net_spin_moment_μB_per_formula_unit": 5.0}, "list_of_orders": [{"order": "spins opposed in none of the Pu–Pu pairs at 6.43 Å, all at 6.55 Å and all at 9.01 Å", "energy_meV_per_magnetic_atom": -0.1}, {"order": "spins opposed in none of the Pu–Pu pairs at 6.43 Å, all at 6.55 Å and none at 9.01 Å", "energy_meV_per_magnetic_atom": 0.0}, {"order": "spins opposed in none of the Pu–Pu pairs at 6.43 Å, none at 6.55 Å and all at 9.01 Å", "energy_meV_per_magnetic_atom": 0.0}, {"order": "parallel spins", "energy_meV_per_magnetic_atom": 0}, {"order": "spins opposed in all of the Pu–Pu pairs at 6.43 Å, none at 6.55 Å and all at 9.01 Å", "energy_meV_per_magnetic_atom": 0.0}]}, "structure": {"cell": {"a": 6.551, "b": 9.013, "c": 6.43, "beta": 90.26}, "sites": [["K", "1a", 0, 0, 0], ["Sr", "2l", 0.5, 0.245, 0.5], ["Pu", "1b", 0, 0.5, 0], ["Cl", "2m", 0.2573, 0, 0.3792], ["Cl", "2n", 0.2479, 0.5, 0.3497], ["Cl", "4o", 0.2441, 0.2773, 0.8627]], "relaxed_in": "r²SCAN+rVV10", "starting_structure": "a calculated one from the Alexandria database"}, "ground_state": {"method": "r²SCAN+rVV10", "program": "dft", "energy_above_hull_meV_per_atom": 91}, "notes_on_the_results": {"notes": ["By their coarse meshes of k-points, the list's energies can be several meV off.", "The lowest orders that were compared lie within 1 meV per magnetic atom of each other, so in this method the crystal would order only below about 10 K, if at all, unless other pairs of spins couple more strongly.", "The magnetic order is undecided, since the lowest states are too close to rank with confidence. One of them has opposed spins and no net moment, and the values are for another.", "This is the lowest state found from eight collinear starts. The list's distances and energies, per Pu, are from rougher runs with fewer k-points, on the structure relaxed from parallel spins. With the full k-points, and relaxed only where that promised a gain, the best other state lies within 0.1 meV per Pu of it. The list leaves out further states, from +0.1 up."]}}